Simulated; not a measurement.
{"formula": "CaSn(SO4)2", "space_group": "P-3m1", "property": "Bader charges", "method": {"name": "r²SCAN, with Bader's analysis of the density", "program": "our DFT code", "known_error": "In our tests on over 100 crystals, our DFT code's and VASP's mean charges of an element differed by 0.01 e in the median, and by about 0.3 e at most, in perchlorates, where our DFT code's match a calculation with all the electrons."}, "notes": ["A Bader charge is not an oxidation state: in a salt it's usually smaller, and in an alloy it also counts how the atoms share the space.", "Our own script averages the atoms' charges, and gives any maximum of the density on a bond between two like atoms of a non-metal or metalloid to those atoms.", "The values leave out spin–orbit coupling.", "The remaining notes are on the crystal's structure and ground state.", "The gap in r²SCAN is typically 20 to 30% too narrow, by our tests."], "structure": {"cell": {"a": 5.252, "c": 7.446}, "sites": [["Ca", "1a", 0, 0, 0], ["Sn", "1b", 0, 0, 0.5], ["S", "2d", "1/3", "2/3", 0.1841], ["O", "2d", "1/3", "2/3", 0.9878], ["O", "6i", 0.1792, 0.8208, 0.2511]], "relaxed_in": "r²SCAN", "starting_structure": "a calculated one from the Alexandria database"}, "values": {"mean_charges_e": {"Ca": 1.71, "Sn": 1.64, "S": 4.08, "O": -1.44}, "mean_basin_volumes_Å3": {"Ca": 12.4, "Sn": 22.9, "S": 3.4, "O": 15.7}}, "ground_state": {"method": "r²SCAN", "program": "our DFT code", "energy_above_hull_meV_per_atom": 130, "magnetic_order": "none"}, "notes_on_the_results": {"notes": ["The basins leave out 6% of the cell, where the density is under 0.001 electrons per bohr³."]}, "run_times": {"this_property": ["Our DFT code, r²SCAN single point with Bader charges (12 atoms, 240 k-points): 20 s on 4 vCPUs (AMD EPYC)."]}}